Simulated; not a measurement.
{"property": "formation energy and charge levels of a defect in a 2D semiconductor or insulator", "host": "monolayer WSe₂ (2H)", "formula": "WSe2", "defect": "N on a site of Se beside a vacancy on a site of Se across the layer", "symbol": "N_Se–v_Se(across)", "series": ["Atoms on a site of Se, beside a vacancy on a site of Se across the layer, in monolayer WSe₂, with what is put in changing", "Monolayers with N on the site of an anion beside a vacancy on the site of an anion across the layer, with the host changing"], "method": "Plane-wave PAW DFT in our DFT code, on a free-standing monolayer that repeats only in its plane, with no symmetry and no vibrations. r²SCAN+rVV10 made 90 rough relaxations in a cell of 48 sites at one k-point, from different sites, remade bonds, random moves and net spins, and from the lowest neutral shapes among 120 relaxations in the learned potential PET-MAD and in another. r²SCAN+rVV10 relaxed the lowest few at each charge in the main cell of 108 sites at Γ, and HSE06, which has no dispersion here, relaxed the lowest few of those, and each charge's shape at the next. r²SCAN+rVV10 also tried HSE06's lowest. rev-vdW-DF2 relaxed only r²SCAN+rVV10's lowest, or failing that HSE06's. Each of these three functionals has its own lattice, which is held. Forces were brought under 0.025 eV/Å. The charges from −2 to +2 were tried. The screened hybrid is a single point on HSE06's structure. It is r²SCAN with a share of exact exchange that follows the sheet's calculated screening, from 6% at short range to 100% at long range. Spin–orbit coupling is only in the values that name it, which are single points with any moment along the normal. Each listed charge's lowest state in the main cell was tested by our DFT code's search for lower electronic states. A charged cell is corrected to a lone defect by our own form of the dielectric-slab correction (after Komsa and others, Phys. Rev. X 4, 031044), with r²SCAN+rVV10's static polarisabilities and the far atoms' potentials.", "lab_check_and_known_error": "This kind missed its lab check for levels, sites and ionisation energies, and passed it for the type of doping. The levels were measured by tunnelling in Mo and W dichalcogenides on substrates, while these sheets are free, and are themselves uncertain by 0.1 to 0.35 eV. With spin–orbit shifts added, HSE06's one-electron levels missed 21 measured depths by 0.30 eV on average (14% of the gap, against a mark of 10%), mostly by being shallower, and ordered 87% of clearly different pairs rightly. Its charge transition levels missed 12 by 0.29 eV (15%), the screened hybrid's by 0.27 (14%), and both ordered only 55% rightly. HSE06 had the measured type of doping in 24 of 26 cases, and the site, shape or spin in 10 of 14, some of them measured on thicker crystals, and two hosts' ionisation energies missed by 3% on average. Before doubtful measurements were set aside those were 25 of 29, 10 of 15 and, for three hosts, 6%. No formation energy was checked against a measurement. In r²SCAN+rVV10, and mostly in Mo and W dichalcogenides, a cell about twice as large moved formation energies and levels by 0.02 eV on average (under 1% of the mean energy or gap), though a shallow carrier's can move by 0.2. In that functional VASP repeated 49 formation energies to 0.02 eV on average (0.7% of their mean size), and 99 levels to under 0.01 eV (0.3% of the gap). In 59 cases from across this kind, a search with three times the starts found an HSE06 state that was over 0.1 eV lower (4% of a typical gap) at 10 of 195 charges, by up to 0.85 eV, though at none in a Mo or W dichalcogenide.", "definitions": "A defect counts as named while its guests stay near their sites and no other atom leaves its own by most of a bond. Other defects of the same atoms, such as swaps, weren't searched in full. Charge transition levels are thermodynamic, between the lowest shapes and spins found at each charge, and include the weakly screened energy of charging a sheet in vacuum. Of the band gaps, only the screened hybrid's and G₀W₀'s have that energy too, so a level just beyond another method's edge (a negative depth) can be inside a free sheet's gap. The screened hybrid's depths can be a few tenths of an eV too large, as its gap is mostly wider than G₀W₀'s and lacks spin–orbit coupling. A substrate or a dielectric would narrow the gap, and make donors and acceptors shallower. A carrier spreads over the cell if its mean weight on the outer half of the atoms is over 60% of that on all. A charge that is only such a carrier isn't counted, and a method that doesn't hold a charge has no value for its levels. A defect that is positive at mid-gap acts as a donor, and one that is negative as an acceptor, while a neutral one may still be a deep trap. There two charges are given where a level lies within 0.1 eV, and a neutral defect's spread carrier counts as given up. The screening length is 2π times the in-plane polarisability. One-electron levels are Kohn–Sham eigenvalues above that method's valence band, aligned by the far atoms with no charge correction. They're among the ten bands on either side of the last filled one, less those that spread over the cell. Without spin or spin–orbit coupling each holds two electrons. HSE06's solid reservoirs have r²SCAN+rVV10's cells, which are scaled to its own minimum unless they hold layers, chains or molecules. In a limit that is rich in one of the host's elements, the monolayer sets the other's, and no further compound is considered. A method in which the monolayer is unstable against its elements has no such limits. Heights count from the bent sheet, and nearest atoms are in Å from the defect's middle, with z along the normal. Moments are Hirshfeld's. A small v is a vacancy.", "notes": ["At the charge +2, r²SCAN+rVV10 didn't hold a further hole at the defect.", "In HSE06 the level to the charge -2 lies well inside the conduction band, and isn't listed."], "host_values": {"lattice_constants_Å": {"HSE06": [3.287], "r²SCAN+rVV10": [3.299], "rev-vdW-DF2": [3.304]}, "bonds_in_HSE06_Å": {"W–Se": [2.52]}, "band_gap_eV": {"HSE06": 2.08, "screened hybrid": 2.58, "r²SCAN+rVV10": 1.7, "rev-vdW-DF2": 1.6, "r²SCAN+rVV10 with spin–orbit coupling": 1.41, "G₀W₀ from r²SCAN, on HSE06's structure": 2.35}, "valence_band_from_the_vacuum_eV": {"HSE06": -5.47, "screened hybrid": -5.77, "r²SCAN+rVV10": -5.34, "rev-vdW-DF2": -5.31, "r²SCAN+rVV10 with spin–orbit coupling": -5.09}, "static_screening_length_in_r²SCAN+rVV10_Å": 44.1, "formation_energy_eV_per_formula_unit": {"HSE06": -1.94, "r²SCAN+rVV10": -1.62, "rev-vdW-DF2": -1.48}}, "formation_energy_when_neutral_eV": {"from N₂ gas and solid Se (P3_121)": {"HSE06": 3.76, "r²SCAN+rVV10": 3.38, "rev-vdW-DF2": 3.19}, "on the two limits": "They are lower bounds, since a guest's own compounds with the host's elements may form first, which can raise them by several eV.", "W-rich, with N from N₂ gas": {"HSE06": 1.82, "r²SCAN+rVV10": 1.76, "rev-vdW-DF2": 1.71}, "Se-rich, with N from N₂ gas": {"HSE06": 3.76, "r²SCAN+rVV10": 3.38, "rev-vdW-DF2": 3.19}}, "energy_to_part_it_into_its_two_neutral_defects_eV": {"HSE06": 0.75, "r²SCAN+rVV10": 0.67, "rev-vdW-DF2": 0.52}, "charge_with_the_Fermi_level_at_mid_gap": {"HSE06": "0", "screened hybrid": "0", "r²SCAN+rVV10": "0", "rev-vdW-DF2": "0"}, "charges_stable_within_the_gap": {"HSE06": [1, 0, -1], "screened hybrid": [1, 0, -1]}, "charge_transition_levels": [{"transition": "(+1/0)", "from_the_vacuum_eV": {"HSE06": -4.84, "screened hybrid": -4.87, "r²SCAN+rVV10": -4.88, "rev-vdW-DF2": -4.87, "r²SCAN+rVV10 with spin–orbit coupling": -4.86}, "above_the_valence_band_eV": {"HSE06": 0.63, "screened hybrid": 0.9, "r²SCAN+rVV10": 0.47, "rev-vdW-DF2": 0.44, "r²SCAN+rVV10 with spin–orbit coupling": 0.23}, "below_the_conduction_band_eV": {"HSE06": 1.44, "screened hybrid": 1.68, "r²SCAN+rVV10": 1.23, "rev-vdW-DF2": 1.15, "r²SCAN+rVV10 with spin–orbit coupling": 1.18}}, {"transition": "(0/-1)", "from_the_vacuum_eV": {"HSE06": -3.92, "screened hybrid": -3.94, "r²SCAN+rVV10": -3.94, "rev-vdW-DF2": -3.89, "r²SCAN+rVV10 with spin–orbit coupling": -3.92}, "above_the_valence_band_eV": {"HSE06": 1.55, "screened hybrid": 1.82, "r²SCAN+rVV10": 1.41, "rev-vdW-DF2": 1.43, "r²SCAN+rVV10 with spin–orbit coupling": 1.17}, "below_the_conduction_band_eV": {"HSE06": 0.53, "screened hybrid": 0.75, "r²SCAN+rVV10": 0.29, "rev-vdW-DF2": 0.17, "r²SCAN+rVV10 with spin–orbit coupling": 0.24}}], "agreement_of_the_methods": "HSE06, r²SCAN+rVV10 and rev-vdW-DF2 agree on the sign of the formation energy from the elements, and span 0.57 eV, or 15% of the largest. HSE06, screened hybrid, r²SCAN+rVV10 and rev-vdW-DF2 agree on its charge at mid-gap. From the vacuum, the 4 functionals' (+1/0) levels span 0.04 eV, or 2% of HSE06's gap. From the vacuum, the 4 functionals' (0/-1) levels span 0.05 eV, or 2% of HSE06's gap.", "states": [{"charge": 1, "method": "HSE06", "net_spin_μB": 0, "structure": "One N lies 1.15 Å inwards from a site of Se, with 3 W at 1.94 Å. A site of Se is empty, and around it W–W is 3.24 Å, against 3.29 Å in the perfect sheet. The two sites are 3.32 Å apart, one above the other.", "Bader_charges_e": ["N -1.48"], "one_electron_levels_in_the_gap_eV": {"HSE06": ["1.33 (×2): empty, 67% on W, 29% on Se", "2.04: empty, 52% on W, 32% on Se, 16% on N"], "r²SCAN+rVV10 with spin–orbit coupling": ["0.64 (×2): empty", "0.73 (×2): empty", "1.25 (×2): empty", "1.37 (×2): empty"]}, "charge_correction_eV": 0.74, "nearest_atoms": ["N 0.00 0.00 0.51", "W -1.62 0.93 0.00", "W 1.62 0.93 0.00", "W 0.00 -1.87 0.00", "Se -1.64 2.79 1.67", "Se 3.23 0.03 1.67", "Se 1.64 2.79 1.67", "Se -3.23 0.03 1.67", "Se -1.60 -2.81 1.67", "Se 1.60 -2.81 1.67", "Se -1.63 2.80 -1.67", "Se 1.61 -2.81 -1.67", "Se 3.24 0.01 -1.67", "Se 1.63 2.80 -1.67", "Se -3.24 0.01 -1.67", "Se -1.61 -2.81 -1.67", "W 3.24 -1.87 0.00", "W 0.00 3.74 0.00", "W -3.24 -1.87 0.00"]}, {"charge": 0, "method": "HSE06", "net_spin_μB": 1, "structure": "One N lies 1.12 Å inwards and 0.06 Å sideways from a site of Se, with 3 W at 1.94 Å. A site of Se is empty, and around it W–W is 3.17, 3.19 and 3.34 Å, against 3.29 Å in the perfect sheet. The two sites are 3.32 Å apart, one above the other.", "largest_moments_μB": ["W 0.49", "W 0.44", "W -0.08"], "Bader_charges_e": ["N -1.46"], "one_electron_levels_in_the_gap_eV": {"HSE06": ["0.63: up, filled, 65% on W, 31% on Se", "1.59: up, empty, 69% on W, 28% on Se", "1.74: down, empty, 67% on W, 28% on Se", "1.89: down, empty, 67% on W, 30% on Se"], "r²SCAN+rVV10 with spin–orbit coupling": ["0.47: filled", "0.95: empty", "1.05: empty", "1.21: empty"]}, "nearest_atoms": ["N -0.03 -0.01 0.55", "W 1.58 0.90 -0.01", "W 0.07 -1.88 0.03", "W -1.61 1.00 0.04", "Se 1.65 2.78 1.65", "Se 3.24 0.03 1.66", "Se -1.56 -2.79 -1.65", "Se 1.63 2.80 -1.67", "Se 3.25 0.00 -1.67", "Se -3.19 0.04 -1.65", "Se -1.59 -2.80 1.69", "Se -3.22 0.01 1.69", "Se 1.66 -2.81 -1.67", "Se -1.61 2.84 -1.67", "Se 1.65 -2.83 1.70", "Se -1.62 2.85 1.70", "W -3.22 -1.87 0.01", "W 0.02 3.77 0.01", "W 3.28 -1.88 0.01"], "next_states_found": [{"higher_by_eV": {"HSE06": 0.21}, "net_spin_μB": 1, "structure": "One N lies 0.73 Å inwards from a site of Se, with 3 W at 1.97 Å. A site of Se is empty, and around it W–W is 3.02 Å, against 3.29 Å in the perfect sheet. The two sites are 3.32 Å apart, one above the other."}]}, {"charge": -1, "method": "HSE06", "net_spin_μB": 2, "structure": "One N lies 1.16 Å inwards from a site of Se, with 3 W at 1.95 Å. A site of Se is empty, and around it W–W is 3.27 Å, against 3.29 Å in the perfect sheet. The two sites are 3.32 Å apart, one above the other.", "largest_moments_μB": ["W 0.64", "W 0.64", "W 0.64", "W -0.09", "W -0.09", "W -0.09"], "Bader_charges_e": ["N -1.45"], "one_electron_levels_in_the_gap_eV": {"HSE06": ["0.86 (×2): up, filled, 66% on W, 29% on Se", "0.14 (×2): down, filled, 68% on W, 28% on Se"], "r²SCAN+rVV10 with spin–orbit coupling": ["0.69: filled", "0.77: filled"]}, "charge_correction_eV": 0.74, "nearest_atoms": ["N 0.00 0.00 0.51", "W 0.00 -1.89 0.03", "W -1.64 0.95 0.03", "W 1.64 0.95 0.03", "Se 1.61 -2.80 -1.66", "Se 3.23 0.01 -1.66", "Se -1.63 2.79 -1.67", "Se 1.63 2.79 -1.66", "Se -3.23 0.01 -1.67", "Se -1.61 -2.81 -1.66", "Se -1.63 2.82 1.69", "Se 3.26 0.00 1.69", "Se -3.26 0.00 1.69", "Se 1.63 -2.82 1.69", "Se 1.63 2.82 1.69", "Se -1.63 -2.82 1.69", "W 3.26 -1.88 0.01", "W 0.00 3.77 0.01", "W -3.26 -1.88 0.01"], "next_states_found": [{"higher_by_eV": {"HSE06": 0.06}, "net_spin_μB": 0, "structure": "One N lies 0.54 Å inwards from a site of Se, with 3 W at 2.00 Å. A site of Se is empty, and around it W–W is 2.88 Å, against 3.29 Å in the perfect sheet. The two sites are 3.32 Å apart, one above the other. Of the host's atoms, these have drawn together: W–W from 3.29 to 2.88 Å (×3)."}, {"higher_by_eV": {"HSE06": 0.18}, "net_spin_μB": 0, "structure": "One N lies 1.12 Å inwards from a site of Se, with 3 W at 1.94 (×2) and 1.99 Å. A site of Se is empty, and around it W–W is 3.24 and 3.26 (×2) Å, against 3.29 Å in the perfect sheet. The two sites are 3.32 Å apart, one above the other. Its moments are opposed (a broken-symmetry state), so this isn't a true gap between multiplets."}]}], "lowest_neutral_shapes_of_the_search": [{"method": "r²SCAN+rVV10, roughly, in the small cell", "above_the_lowest_eV": 0.0, "net_spin_μB": 1, "structure": "One N lies 1.14 Å inwards and 0.05 Å sideways from a site of Se, with 3 W at 1.95 Å. A site of Se is empty, and around it W–W is 3.16, 3.26 and 3.34 Å, against 3.30 Å in the perfect sheet. The two sites are 3.32 Å apart, one above the other."}, {"method": "r²SCAN+rVV10, roughly, in the small cell", "above_the_lowest_eV": 0.26, "net_spin_μB": 1, "structure": "One N lies 0.75 Å inwards from a site of Se, with 3 W at 1.98 Å. A site of Se is empty, and around it W–W is 3.04 Å, against 3.30 Å in the perfect sheet. The two sites are 3.32 Å apart, one above the other."}], "run_times": ["r²SCAN+rVV10 single point in our DFT code (48 atoms): 18 s on 4 vCPUs (AMD EPYC).", "r²SCAN+rVV10 rough relaxations of the search, up to eight in turn, in our DFT code, 21 runs (47 atoms): 55 to 2,808 s each on 4 vCPUs (AMD EPYC, Intel Xeon).", "relaxations with a learned potential, and not DFT (47 atoms): 10 s on one shared H100.", "relaxations with the learned potential PET-MAD, and not DFT (47 atoms): 111 s on 16 vCPUs (AMD EPYC).", "r²SCAN+rVV10 single point in our DFT code, 6 runs (107 to 108 atoms): 47 to 173 s each on 16 vCPUs (AMD EPYC, Intel Xeon).", "r²SCAN+rVV10 relaxation in our DFT code, 15 runs (107 atoms): 72 to 1,513 s each on 16 vCPUs (AMD EPYC, Intel Xeon).", "HSE06 single point in our DFT code (108 atoms): 17 s on one H200.", "HSE06 relaxation in our DFT code (107 atoms): 13 s on one H100.", "HSE06 relaxation in our DFT code, 8 runs (107 atoms): 14 to 72 s each on one H200.", "HSE06 search for a lower electronic state in our DFT code, 4 runs (107 atoms): 52 to 64 s each on one H200.", "r²SCAN+rVV10 search for a lower electronic state in our DFT code, 5 runs (107 atoms): 375 to 677 s each on 16 vCPUs (AMD EPYC, Intel Xeon).", "screened hybrid single point in our DFT code (108 atoms): 36 s on one H200.", "screened hybrid single point with a search for a lower electronic state in our DFT code (107 atoms): 5,501 s on 16 vCPUs (Intel Xeon).", "rev-vdW-DF2 single point in our DFT code (108 atoms): 42 s on 16 vCPUs (AMD EPYC).", "rev-vdW-DF2 relaxation with a search for a lower electronic state in our DFT code, 4 runs (107 atoms): 152 to 504 s each on 16 vCPUs (AMD EPYC, Intel Xeon).", "r²SCAN+rVV10 spin–orbit single point in our DFT code (108 atoms): 15 s on one H200.", "r²SCAN+rVV10 spin–orbit single point with a search for a lower electronic state in our DFT code, 2 runs (107 atoms): 438 to 866 s each on 32 vCPUs (AMD EPYC).", "screened hybrid single point with a search for a lower electronic state in our DFT code, in which at least one calculation stopped for want of memory (107 atoms): 3,093 s on 16 vCPUs (Intel Xeon).", "screened hybrid single point with a search for a lower electronic state in our DFT code (107 atoms): 5,286 s on 60 vCPUs (Intel Xeon).", "HSE06 search for a lower electronic state in our DFT code (107 atoms): 1,684 s on 32 vCPUs (AMD EPYC).", "screened hybrid single point with a search for a lower electronic state in our DFT code, 2 runs (107 atoms): 127 to 145 s each on one H200.", "r²SCAN+rVV10 spin–orbit single point with a search for a lower electronic state in our DFT code, 2 runs (107 atoms): 56 s each on one H200."]}